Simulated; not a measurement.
{"material": "amorphous Ti₈₃Al₁₇ oxide", "nominal_atomic_percent": {"Al": 5.83, "O": 65.69, "Ti": 28.47}, "how_its_cells_were_made": "The learned potential PET-MAD-S 1.6 cooled 6 melts of about 102 atoms (starting temperature 2900 to 3500 K) at 63 to 77 K/ps, with its pressure corrected to DFT's, to 45% of their starting temperature, and then to 300 K in a few ps. VASP, in r²SCAN+rVV10 without spin, then relaxed each glass's atoms and volume at 0 K. Springs kept the hot anions from pairing. So fast a quench leaves more disorder than a real glass has, and the composition may really crystallise or unmix.", "cell": "Number 2 of 6. One cell's values scatter about the glass's.", "atoms_in_the_cell": {"Al": 6, "O": 67, "Ti": 29}, "structure": {"method": "A learned potential's quench, last relaxed in r²SCAN+rVV10 by our DFT code.", "cubic_cell_side_angstrom": 10.54, "positions_angstrom": {"Al": [[3.45, 8.03, 1.99], [9.12, 0.66, 7.99], [7.67, 1.05, 0.21], [1.79, 7.37, 8.48], [7.0, 8.26, 6.22], [4.36, 8.9, 7.86]], "O": [[10.05, 5.26, 4.06], [2.65, 4.35, 0.08], [4.66, 4.78, 7.86], [1.95, 10.18, 10.36], [0.02, 0.87, 9.28], [8.13, 7.82, 8.83], [8.03, 2.76, 10.36], [9.44, 10.36, 4.13], [6.06, 5.42, 10.08], [10.4, 2.38, 2.93], [2.27, 5.44, 5.26], [4.67, 10.16, 9.13], [2.8, 6.63, 7.27], [3.56, 3.39, 5.82], [2.76, 1.64, 9.35], [10.38, 3.79, 9.85], [6.59, 6.64, 6.62], [9.76, 4.88, 6.81], [9.14, 1.12, 1.25], [2.33, 3.05, 3.6], [4.49, 6.23, 4.65], [0.74, 2.78, 5.62], [4.01, 8.64, 6.09], [9.98, 9.08, 0.15], [6.19, 9.33, 7.37], [10.05, 7.93, 3.13], [0.42, 4.94, 1.57], [7.92, 6.97, 2.98], [5.83, 5.58, 2.16], [5.49, 3.17, 0.77], [2.25, 0.93, 6.97], [3.08, 8.5, 3.74], [8.6, 4.21, 1.98], [4.74, 0.6, 5.98], [9.13, 6.49, 0.56], [3.71, 6.86, 0.61], [7.93, 0.02, 9.34], [5.2, 7.87, 2.48], [8.73, 8.33, 5.77], [1.81, 3.93, 8.04], [4.98, 3.31, 3.56], [9.26, 2.39, 7.67], [3.5, 1.56, 1.63], [6.03, 0.62, 0.82], [2.9, 5.49, 2.6], [1.17, 8.24, 5.23], [0.1, 7.49, 7.91], [6.28, 2.75, 6.08], [1.68, 7.74, 1.9], [2.54, 0.6, 4.26], [6.6, 8.42, 4.51], [5.99, 2.11, 8.7], [5.21, 7.56, 8.78], [7.68, 9.74, 2.41], [3.96, 9.54, 1.19], [7.08, 1.96, 2.96], [7.81, 0.57, 6.74], [1.15, 6.76, 9.99], [10.44, 10.15, 7.27], [7.47, 4.56, 8.4], [8.62, 2.7, 4.74], [1.0, 10.44, 2.29], [7.01, 5.02, 4.52], [2.48, 8.98, 8.21], [6.44, 8.39, 0.39], [5.13, 0.1, 3.31], [1.04, 2.14, 0.82]], "Ti": [[6.44, 3.51, 9.74], [5.91, 9.55, 1.97], [9.23, 3.98, 8.3], [4.06, 10.12, 4.7], [9.77, 7.48, 9.87], [5.52, 6.67, 0.72], [1.83, 1.69, 2.52], [9.94, 3.93, 5.27], [5.3, 2.1, 2.16], [9.38, 5.8, 2.44], [3.03, 7.23, 5.3], [3.03, 4.73, 7.03], [0.26, 0.09, 0.48], [8.4, 8.71, 3.73], [1.73, 3.13, 9.73], [10.38, 8.53, 6.45], [8.92, 1.35, 3.34], [6.76, 3.26, 4.46], [6.82, 8.94, 9.19], [2.35, 2.05, 5.53], [3.44, 4.56, 3.99], [1.95, 5.79, 0.99], [1.6, 0.16, 8.42], [6.2, 1.21, 7.05], [1.07, 8.79, 3.26], [9.79, 3.2, 1.08], [6.22, 6.47, 3.69], [6.02, 5.93, 8.13], [3.76, 0.34, 10.52]]}}, "density": {"method": "The volume that VASP's r²SCAN+rVV10 gave after the learned potential's quench.", "known_error": "It was 4% from the measured density (root mean square) in 45 oxide glasses and dense films.", "g_per_cm3": 3.72}, "thermal_conductivity": {"method": "Calculated by the harmonic theory of Allen and Feldman, in r²SCAN+rVV10 without spin, by our plane-wave PAW DFT code. That relaxed the cell's atoms again at its volume, to 0.003 eV/Å, and found its force constants by perturbation theory, at 500 eV and Γ. They were interpolated to 4×4×4 wavevectors, with the long-ranged forces of the Born charges. A mode's diffusivity sums its couplings to the others by the heat flux, and we gave that sum's delta function a Gaussian's standard deviation of 1.2 meV, which is four spacings of the lower half of the modes. The modes have Bose–Einstein statistics, and the structure is frozen at every temperature. Anharmonicity, the long free paths of sound waves, any electrons' heat and a film's interfaces are left out.", "known_error": "It usually reads low, and it failed its check on films. For about 55 bulk oxide glasses at room temperature, it gave a median 0.8 of the measured value, and 0.65 to 1.1 for eight in ten. About a quarter of those were measured as diffusivities, which we multiplied by our own heat capacities. For 19 oxide and nitride films the median was 0.8 too, but that range was 0.5 to 1.6, and it predicted the changes between one laboratory's films no better than assuming none. In–Zn and In–Ga–Zn oxides read 0.45 to 0.75, and no oxide of Hf or Zr could be checked. Other temperatures are nearly unchecked, and the cold values can be much lower still, as Si₃N₄'s was at 100 K.", "at_300_k_w_per_m_k": 1.16, "along_x_y_and_z_at_300_k_w_per_m_k": [1.17, 1.12, 1.2], "by_temperature_w_per_m_k": {"100 K": 0.518, "150 K": 0.759, "200 K": 0.937, "250 K": 1.07, "300 K": 1.16, "400 K": 1.29, "500 K": 1.36, "600 K": 1.4}}, "dielectric_response": {"method": "Perturbation theory in r²SCAN+rVV10 by our DFT code, on a shifted 2×2×2 mesh, with the ions' part from the harmonic modes at Γ. One soft mode can dominate that part in a cell.", "known_error": "These weren't themselves checked against measurements. In 356 oxide cells both constants were a median 2% above those of a method in VASP, whose static constant erred by about 25% against measured oxides. That one was 1.6 to 1.8 times too high for five of nine films with much La or Zr, and only 0.4 to 0.6 of the four highest measured constants, those of Nb₂O₅, SrTa₂O₆, LaLuO₃ and a bismuth borate.", "electronic_dielectric_constant": 4.98, "static_dielectric_constant": 23.8, "mean_born_charges_e": {"Al": 3.21, "O": -2.5, "Ti": 5.11}}, "run_times": ["r²SCAN+rVV10 relaxation, perturbation theory with a field and Allen–Feldman sums in our DFT code (102 atoms): 534 s on 16 vCPUs (AMD EPYC)."]}